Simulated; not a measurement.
{"fragment": "Al(C2H5)Cp", "formula": "AlC7H10", "abbreviations": {"Cp": "cyclopentadienyl, C5H5"}, "face": "θ-CuAl₂(101)", "about": "Part of a network of reactions for the thermal atomic layer deposition of CuAl2 on itself. The slab was cut from the crystal at rev-vdW-DF2's lattice (a = 6.044, c = 4.870 Å), and is 6.3 Å thick, with its lowest 42% of atoms held and Al and Cu outermost. In rev-vdW-DF2 its surface energy is 20% above that of the lowest face that was tried, (001), at chemical potentials midway between those of the film's equilibria with its two neighbouring solids. In rev-vdW-DF2's tests of this slab with Cl, CO and an adatom, a finer k-mesh than the energies' moved an energy of adsorption by up to 0.03 eV (2.5%), a wider cell (where the site was the same) by 0.01 eV (1.1%), and more held layers by 0.11 eV (10.4%), where the percentages are of those energies' mean size. By rev-vdW-DF2's static energies this ending would take up more Al even at the film's Al-poor limit, so a lone fragment here binds to a face that would probably be partly covered. The film is taken to be this form of the crystal, though it may grow in another, or be amorphous.", "method": "Plane-wave PAW DFT. rev-vdW-DF2 made the structures and vibrations, from starts that learned potentials proposed, and r²SCAN+rVV10, optB88-vdW and RPBE are single points on those structures. optB88-vdW is close kin to rev-vdW-DF2, so their agreement shows little, and RPBE has no dispersion, so it binds large fragments too weakly. A star marks what is adsorbed. Each fragment is alone in its cell on a clean face, where a film that grows is crowded and rough. Energies are electronic, with no zero-point energy unless they say so. The slab is Al48Cu24, with its lowest 30 atoms held, in a cell of 1.41 nm² by 25 Å, with a dipole correction. Its k-mesh is 2×2 shifted for structures and 3×3 shifted for energies, which are extrapolated from a Gaussian smearing of 0.2 eV. Each energy had a search for lower electronic states. rev-vdW-DF2's also tested for a magnet, and the other methods have spin only where it found one. Free molecules and solids were relaxed in rev-vdW-DF2 too, in cells and meshes of their own, and each method has one cutoff for them and the slab. Atoms count as bonded within 1.22 times the sum of their covalent radii plus 0.1 Å, and hollows of different stacking aren't told apart. Wavenumbers are with the slab held still, so by the reduced mass the stretch of a bond to one of its atoms is too low, by up to about half where that atom is much the lighter.", "search": "The learned potential PET-MAD relaxed 112 starts, which were made by docking it at random sites. It then tried 96 changes to the lowest. Another learned potential relaxed 144 more starts. DFT relaxed 5 of the proposed structures.", "known_errors": ["Against 9 binding energies of H, O and small molecules on Ru, Rh and Ir, derived from measurements, the mean absolute error was 0.33 eV (29% of the mean size) in rev-vdW-DF2, 0.49 (43%) in r²SCAN+rVV10, 0.33 (29%) in optB88-vdW and 0.29 (25%) in RPBE. In rev-vdW-DF2, all of them were too strong. RPBE's error is mostly that of NH₃ and two alkanes, which it binds too weakly or not at all. In rev-vdW-DF2, 7 differences between them of over 0.2 eV (0.61 on average) were 25% off, and 100% had the right sign. So rev-vdW-DF2 missed our pass mark (0.2 eV and 25%, with differences under 50% off and 85% right in sign). Trends between faces are barely tested. No measured case had a halogen, a precursor or a large ligand, or was on Mo or a compound.", "In all 26 whole reactions that were checked against tabulated enthalpies (of metal halides, carbonyls and RuO₄), all four methods put the way from the gaseous precursor to the film too far uphill, by a mean 1.6 to 1.9 eV a molecule (47% to 57% of the mean size). Their spread doesn't show this error, and how it's shared among the steps is unknown.", "A random 75 early fragments were searched again, about three times as hard and from another seed. In rev-vdW-DF2 that found a state over 0.1 eV lower (3% of a mean formation energy) in 6 of them, by at most 0.8 eV. The larger ones among them had had about 50 to 65 starts on PET-MAD, where later ones have 112."], "first_starts_that_became_something_else_on_PET-MAD": {"Al(Cp)* + C2H5*": 7, "Al* + (Cp)* + C2H5*": 1}, "formation_energy_eV": {"reaction": "Al(solid) + 7 CH4(g) → Al(C2H5)(Cp)* + 9 H2(g)", "rev-vdW-DF2": 6.18, "r²SCAN+rVV10": 6.83, "optB88-vdW": 5.99, "RPBE": 8.09, "range": "2.10 eV, 31% of their mean size (0.84 eV without RPBE)", "signs": "agree"}, "in_rev-vdW-DF2": {"bonded": "Al to 1 Al and 1 Cu; C to 1 Al", "bonds_to_the_slab_Å": {"Al1–Cu(s)": [2.31], "Al1–Al(s)": [3.02], "C13–Al(s)": [2.32]}, "own_bonds_Å": {"Al1–C2": 1.98, "C2–C5": 1.53, "Al1–C9": 2.23, "C9–C11": 1.43, "C11–C13": 1.42, "C13–C15": 1.44, "C9–C17": 1.43, "C15–C17": 1.39}, "bader_charge_e": 0.29, "bader_charges_e": {"Al1": 1.78, "C2": -0.68, "C5": 0.03, "C9": -0.37, "C11": -0.14, "C13": -0.35, "C15": -0.12, "C17": -0.04}, "work_function_eV": {"clean": 4.6, "with_it": 4.03}, "d_band_centre_of_the_bonded_atoms_when_clean_eV": -3.3, "largest_move_of_a_slab_atom_Å": 0.11, "wavenumbers_cm-1": "41 47 57 70 83 94 107 128 145 181 203 241 269 332 565 570 574 589 723 753 765 808 822 844 878 898 933 982 984 1003 1042 1056 1105 1168 1207 1236 1340 1345 1361 1382 1397 1437 1446 1456 2883 2913 2920 2973 2982 3062 3070 3087 3127 3132", "poses_and_their_eV_above_it_on_the_structures_mesh": [["Al to 2 Al and 1 Cu; C to 1 Al", -0.02], ["Al to 1 Al and 1 Cu; C to 1 Al", 0.0]], "structure_Å": "Al1 0.00 0.00 1.75; C2 -1.66 -0.22 2.81; H3 -2.50 -0.08 2.11; H4 -1.71 0.66 3.48; C5 -1.84 -1.51 3.62; H6 -1.82 -2.40 2.97; H7 -2.81 -1.52 4.15; H8 -1.06 -1.64 4.38; C9 1.60 -0.22 3.29; H10 0.92 0.21 4.03; C11 1.61 -1.60 2.92; H12 0.88 -2.36 3.19; C13 2.83 -1.85 2.23; H14 3.24 -2.84 2.06; C15 3.58 -0.61 2.23; H16 4.58 -0.48 1.81; C17 2.83 0.37 2.86; H18 3.11 1.41 2.98; Cu(s) 0.77 0.32 -0.40; Al(s) -0.63 2.37 -0.02; Al(s) 2.41 -1.41 -0.01"}, "run_times": ["a search for a fragment's poses with the learned potential PET-MAD (90 atoms): 1,307 s on 16 vCPUs (Intel Xeon).", "relaxations with a learned potential, and not DFT (90 atoms): 40 s on one shared H100.", "rev-vdW-DF2 relaxation of a slab, 6 runs (72 to 90 atoms): 53 to 685 s each on 16 vCPUs (AMD EPYC, Intel Xeon).", "rev-vdW-DF2 single point on a slab, with a search for lower electronic states, 4 runs (72 to 90 atoms): 18 to 793 s each on 16 vCPUs (AMD EPYC, Intel Xeon).", "r²SCAN+rVV10 single point on a slab, with a search for lower electronic states, 2 runs (72 to 90 atoms): 322 to 389 s each on 16 vCPUs (Intel Xeon).", "optB88-vdW single point on a slab, with a search for lower electronic states, 2 runs (72 to 90 atoms): 32 to 140 s each on 16 vCPUs (Intel Xeon).", "RPBE single point on a slab, with a search for lower electronic states, 2 runs (72 to 90 atoms): 27 to 36 s each on 16 vCPUs (AMD EPYC).", "rev-vdW-DF2 force constants of an adsorbate by finite differences in the DFT code, 3 runs (90 atoms): 491 to 735 s each on 16 vCPUs (AMD EPYC, Intel Xeon)."]}